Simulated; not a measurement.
{"step": "SiClCH3* → SiCH3* + Cl*", "face": "CoSi₂(111)", "about": "Part of a network of reactions for the thermal atomic layer deposition of CoSi2 on itself. The slab was cut from the crystal at rev-vdW-DF2's lattice (a = 5.349 Å), and is 10.7 Å thick, with its lowest 50% of atoms held and Si outermost. In rev-vdW-DF2 it had the lowest surface energy of 18 endings of 9 low-index faces that aren't polar, each in its smallest cell, at chemical potentials midway between those of the film's equilibria with its two neighbouring solids. In rev-vdW-DF2's tests of this slab with Cl, CO and an adatom, a finer k-mesh than the energies' moved an energy of adsorption by up to 0.02 eV (1.6%), a wider cell (where the site was the same) by 0.01 eV (1.2%), and more held layers by 0.09 eV (7.5%), where the percentages are of those energies' mean size.", "method": "Plane-wave PAW DFT in our DFT code. rev-vdW-DF2 made the structures and vibrations, from starts that learned potentials proposed, and r²SCAN+rVV10, optB88-vdW and RPBE are single points on those structures. optB88-vdW is close kin to rev-vdW-DF2, so their agreement shows little, and RPBE has no dispersion, so it binds large fragments too weakly. A star marks what is adsorbed. Each fragment is alone in its cell on a clean face, where a film that grows is crowded and rough. Energies are electronic, with no zero-point energy unless they say so. The slab is Co36Si72, with its lowest 54 atoms held, in a cell of 1.12 nm² by 27.5 Å, with a dipole correction. Its k-mesh is 2×2 shifted for structures and 3×3 shifted for energies, which are extrapolated from a Gaussian smearing of 0.2 eV. Each energy had a search for lower electronic states. rev-vdW-DF2's also tested for a magnet, and the other methods have spin only where it found one. Wavenumbers are with the slab held still, so by the reduced mass the stretch of a bond to one of its atoms is too low, by up to about half where that atom is much the lighter. Reactants and products are each at their lowest found, and apart, from runs that aren't among those timed here. Atoms count as bonded within 1.22 times the sum of their covalent radii plus 0.1 Å, and hollows of different stacking aren't told apart.", "search": "The learned potential PET-MAD began 18 scans and 40 guesses with the bonds half made, and refined the lowest, which it also tried at 24 other places. Another learned potential climbed from 32 copies of the lowest tops. DFT tried 3 of the lowest paths, and a lower one may exist. Moves between sites and conformers are taken to be faster than the step. One calculator jumped between all these structures, which is the likely cause of any warning on its trajectory's energy.", "known_errors": ["Against 15 barriers of small molecules on Ru, Rh, Ir and NiAl, derived from measurements (three are those of functionals that match molecular beams, one of them RPBE), the mean absolute error was 0.41 eV (46% of the mean size) in rev-vdW-DF2, 0.50 (55%) in r²SCAN+rVV10, 0.35 (39%) in optB88-vdW and 0.16 (18%) in RPBE. On average rev-vdW-DF2 put the 7 from the gas 0.56 eV (77%) too low, the 5 splittings on the surface 0.29 eV (31%) too low and the 3 recombinations 0.28 eV (22%) too high. In rev-vdW-DF2, 29 differences between them of over 0.2 eV (0.87 on average) were 58% off, and 86% had the right sign. So rev-vdW-DF2 missed our pass mark (0.2 eV and 25%, with differences under 50% off and 85% right in sign). RPBE met it. Trends between faces are barely tested. No measured case had a halogen, a precursor or a large ligand, or was on Mo or a silicide.", "A random 162 steps were searched again on PET-MAD alone, about three times as hard and from another seed. In rev-vdW-DF2 its top was over 0.1 eV lower (about 14% of a typical barrier) in 24, and that much higher in 11. Only 10 of the lower ones were converged saddles that lead to the products, and those were at most 0.5 eV lower.", "As a test of the program alone, VASP made r²SCAN+rVV10 single points on the same structures for 1099 steps of smaller fragments without spin. Its barriers differed from our DFT code's by a mean 0.004 eV (0.6% of their mean size), and by at most 0.03."], "outcome": "The top is a saddle that was converged on DFT's forces, with a negative curvature along its mode. DFT relaxations from its two sides gave the structures before and after it. Those could stop at 0.05 eV/Å, so either may be a shelf and no true minimum.", "top_above_the_reactants_eV": {"rev-vdW-DF2": 0.71, "r²SCAN+rVV10": 0.69, "optB88-vdW": 0.72, "RPBE": 0.77, "range": "0.08 eV, 11% of their mean size (0.03 eV without RPBE)"}, "reaction_energy_eV": {"rev-vdW-DF2": 0.03, "r²SCAN+rVV10": -0.23, "optB88-vdW": 0.2, "RPBE": -0.05, "range": "0.43 eV, 337% of their mean size (0.43 eV without RPBE)", "signs": "differ"}, "rates": {"about": "By transition-state theory, at kT/h over the highest in free energy of the top and the two sides, with no tunnelling, diffusion or count of equivalent paths. Where two fragments meet, a constant is per site, and is to be multiplied by both coverages. The adsorbate's atoms vibrate harmonically on a rigid slab, with imaginary modes and those under 50 cm⁻¹ raised to that, which understates the entropy of what is loosely bound.", "°C": [200, 300, 400], "forward": {"rev-vdW-DF2_zero_point_change_to_the_top_eV": -0.02, "rev-vdW-DF2_prefactor_over_the_top_at_300_°C_per_s": "2.5e+12", "log10_rate_constant_per_s": {"rev-vdW-DF2": [5.1, 6.4, 7.3], "r²SCAN+rVV10": [5.3, 6.6, 7.4], "optB88-vdW": [4.9, 6.3, 7.2], "RPBE": [4.4, 5.8, 6.8], "range": [0.9, 0.8, 0.6], "range_without_RPBE": [0.4, 0.3, 0.2]}}, "backward": {"rev-vdW-DF2_zero_point_change_to_the_top_eV": -0.01, "rev-vdW-DF2_prefactor_over_the_top_at_300_°C_per_s": "2.0e+12", "log10_rate_constant_per_s": {"rev-vdW-DF2": [5.2, 6.4, 7.3], "r²SCAN+rVV10": [2.7, 4.4, 5.5], "optB88-vdW": [6.8, 7.8, 8.5], "RPBE": [3.7, 5.2, 6.3], "range": [4.1, 3.4, 3.0], "range_without_RPBE": [4.1, 3.4, 3.0]}}}, "in_rev-vdW-DF2": {"apart": {"SiClCH3*": "Si to 1 Co and 1 Si", "SiCH3*": "Si to 3 Co and 4 Si", "Cl*": "Cl to 1 Co and 1 Si"}, "along_the_path": {"before": {"eV_against_the_top_on_the_structures_mesh": -0.72, "parting_Si5–Cl6_Å": 2.1, "bonded": "Si to 1 Co and 1 Si"}, "top": {"eV_against_the_top_on_the_structures_mesh": 0.0, "parting_Si5–Cl6_Å": 3.47, "bonded": "Si to 1 Co and 2 Si; Cl to 1 Si"}, "after": {"eV_against_the_top_on_the_structures_mesh": -0.11, "parting_Si5–Cl6_Å": 3.63, "bonded": "Si to 1 Co and 2 Si; Cl to 1 Co and 1 Si"}}, "at_the_top": {"bonds_to_the_slab_Å": {"Si5–Co(s)": [2.19], "Si5–Si(s)": [2.4, 2.41], "Cl6–Si(s)": [2.17]}, "own_bonds_Å": {"C1–H2": 1.1, "C1–H3": 1.1, "C1–H4": 1.1, "C1–Si5": 1.87}, "bader_charge_e": -0.37, "bader_charges_e": {"C1": -0.73, "H2": 0.04, "H3": 0.05, "H4": 0.05, "Si5": 0.92, "Cl6": -0.7}, "work_function_eV": {"clean": 5.15, "with_it": 4.64}, "d_band_centre_of_the_bonded_atoms_when_clean_eV": -1.26, "largest_move_of_a_slab_atom_Å": 0.15, "wavenumbers_cm-1": "34i 78 90 129 142 167 210 268 277 706 725 735 1214 1380 1389 2944 3027 3041", "structure_Å": "C1 0.00 0.00 3.26; H2 -0.75 0.61 3.79; H3 1.00 0.41 3.46; H4 -0.05 -1.03 3.63; Si5 -0.36 0.06 1.42; Cl6 2.17 -2.24 1.99; Co(s) 0.22 -0.26 -0.66; Si(s) 0.08 2.03 0.10; Si(s) -1.86 -1.30 0.14; Si(s) 2.07 -1.30 0.04"}}, "run_times": ["a search for a fragment's poses with the learned potential PET-MAD (114 atoms): 1,008 s on 16 vCPUs (Intel Xeon).", "a search for a step's saddles with the learned potential PET-MAD (114 atoms): 1,977 s on 16 vCPUs (AMD EPYC).", "rev-vdW-DF2 search for a saddle and its ends in our DFT code, with the learned potential PET-MAD choosing the steps, 2 runs (114 atoms): 551 to 1,913 s each on 16 vCPUs (AMD EPYC, Intel Xeon).", "rev-vdW-DF2 relaxation of a slab in our DFT code (108 atoms): 32 s on 16 vCPUs (AMD EPYC).", "rev-vdW-DF2 single point on a slab in our DFT code, with a search for lower electronic states, 3 runs (108 to 114 atoms): 19 to 669 s each on 16 vCPUs (AMD EPYC, Intel Xeon).", "r²SCAN+rVV10 single point on a slab in our DFT code, with a search for lower electronic states, 2 runs (108 to 114 atoms): 115 to 272 s each on 16 vCPUs (AMD EPYC).", "optB88-vdW single point on a slab in our DFT code, with a search for lower electronic states, 2 runs (108 to 114 atoms): 45 to 101 s each on 16 vCPUs (AMD EPYC).", "RPBE single point on a slab in our DFT code, with a search for lower electronic states, 2 runs (108 to 114 atoms): 34 to 44 s each on 16 vCPUs (AMD EPYC).", "searches for saddles and their ends with a learned potential, and not DFT (114 atoms): 22 s on one shared H100.", "rev-vdW-DF2 force constants of an adsorbate by finite differences in our DFT code (114 atoms): 597 s on 16 vCPUs (AMD EPYC)."]}